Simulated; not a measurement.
{"formula": "ScZr6Ti2", "space_group": "C2/c", "property": "relaxed structure and formation energy", "method": {"name": "r²SCAN", "program": "dft", "known_error": "On alloys and other crystals with few anions or none in our tests, it missed measured formation enthalpies by 0.05 eV per atom and volumes by 1.5% on average. Its competing phases and elements may have used any of our builds. Put on one zero, their energies agreed within 0.13 meV per atom in nine of ten, but about one magnetic run in fifty ended in another state."}, "notes": ["A learned potential took the relaxation's first steps, and DFT finished it. No distortion of lower symmetry was looked for, except any that an order of spins or orbitals brings, so the crystal may be unstable against one.", "The hull is built from a list of measured and predicted phases of these elements, in the same method. Most of those were relaxed by a learned potential and then loosely by DFT, which in a few left the potential's cell as it was.", "In our tests the cohesive energies of 22 transition metals missed by 0.4 eV per atom on average, and a compound carries its elements' errors in proportion.", "The states at the Fermi level are averaged over about 0.1 eV.", "A label such as Zr1 counts that element's sites, in the structure's order.", "Our list of phases has no other structure of this formula, so none was compared."], "caution": "Some of these results are doubtful; see the notes after them.", "structure": {"cell": {"a": 10.945, "b": 12.974, "c": 5.879, "beta": 106.3}, "sites": [["Sc", "4e", 0, 0.103, 0.25], ["Zr", "8f", 0.0529, 0.3144, 0.0242], ["Zr", "8f", 0.1543, 0.0972, 0.8164], ["Zr", "8f", 0.2292, 0.3183, 0.6853], ["Ti", "8f", 0.1335, 0.4919, 0.3519]], "relaxed_in": "r²SCAN", "before_relaxation": {"source": "a calculated one from the Alexandria database", "space_group": "C2/c", "cell": {"a": 10.903, "b": 12.987, "c": 5.84, "beta": 105.61}, "sites": [["Sc", "4e", 0, 0.104, 0.25], ["Zr", "8f", 0.0532, 0.3152, 0.0276], ["Zr", "8f", 0.1537, 0.0957, 0.8143], ["Zr", "8f", 0.2291, 0.3173, 0.6885], ["Ti", "8f", 0.133, 0.4895, 0.3629]]}}, "values": {"formation_energy_eV_per_atom": 0.099, "energy_above_hull_meV_per_atom": 114, "cohesive_energy_eV_per_atom": 5.18, "band_gap_eV": 0.0, "states_at_fermi_level_per_eV_per_atom": 1.1, "unenhanced_sommerfeld_coefficient_mJ_per_K2_per_mol_of_atoms": 2.59, "density_g_per_cm3": 5.7, "volume_Å3_per_atom": 22.26, "magnetic_order": "antiferromagnetic", "kind_of_order_is_decided_in_this_method": true, "net_moment_μB_per_formula_unit": 0.0, "dimensions_of_bonding": 3, "is_polar": false, "nearest_neighbours_Å": {"Ti–Ti": 2.83, "Zr–Ti": 2.92, "Zr–Zr": 2.94, "Sc–Zr": 3.06}, "neighbours": {"Sc": "10 Zr at 3.06 to 3.43 Å", "Zr1": "4 Ti at 2.94 to 3.58 Å, 7 Zr at 2.99 to 3.38 Å and 1 Sc at 3.17 Å", "Zr2": "2 Ti at 2.92 and 3.00 Å, 6 Zr at 3.05 to 3.69 Å and 3 Sc (1 at 3.06, 1 at 3.28 and 1 at 3.43 Å)", "Zr3": "7 Zr (6 at 2.94 to 3.14 and 1 at 3.69 Å), 2 Ti at 2.95 and 2.98 Å and 1 Sc at 3.06 Å", "Ti": "3 Ti (1 at 2.83 and 2 at 2.95 Å) and 8 Zr at 2.92 to 3.58 Å"}, "shortest_distances_of_other_pairs_Å": {"Sc–Sc": 3.97}, "lowest_mixture_of_other_formulas": [{"formula": "ScZr8", "space_group": "P6/mmm", "share_of_atoms": 0.75, "formation_energy_eV_per_atom": -0.02, "structure_is_by_analogy": true}, {"formula": "Ti", "share_of_atoms": 0.222}, {"formula": "Sc", "share_of_atoms": 0.028}], "energy_above_that_mixture_meV_per_atom": 114}, "notes_on_the_results": {"notes": ["The formation energy is relative to hcp Sc (ferromagnetic in r²SCAN, unlike the real metal; the moments lower that metal by about 40 meV per Sc atom), ω-Zr (lower in r²SCAN than its usual form) and ω-Ti (lower in r²SCAN than its usual form).", "DFT often gives a metal weak moments that the real one lacks, so this one's may not be real."]}, "run_times": {"relaxation_and_ground_state": ["The learned potential PET-MAD, first guess at the structure, which DFT may not use (18 atoms): 22 s on 4 vCPUs (AMD EPYC).", "r²SCAN single point (18 atoms, 24 k-points, spin-polarised): 3.0 min on 4 vCPUs (Intel Xeon).", "r²SCAN single point, 12 runs: from 18 s (18 atoms, 90 k-points, light settings) to 5.3 min (36 atoms, 112 k-points, spin-polarised) on 16 vCPUs, summing to 21 min.", "r²SCAN relaxation, 2 runs (spin-polarised): 2.8 min (18 atoms, 112 k-points, 9 steps) and 5.5 min (36 atoms, 56 k-points, 6 steps) on 16 vCPUs (Intel Xeon).", "r²SCAN single point, 4 runs (spin-polarised, light settings): from 2.9 min (18 atoms, 90 k-points) to 5.2 min (36 atoms, 48 k-points) on 16 vCPUs (Intel Xeon), summing to 17 min.", "r²SCAN single point with band energies (36 atoms, 112 k-points, bands at 118 k-points, spin-polarised): 8.1 min on 16 vCPUs (Intel Xeon).", "Together these used 15 vCPU-hours."]}}